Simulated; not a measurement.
{"series": "Wet etching by Br₂, as an oxidant, with 3 further water molecules: Ge(GeH₃)–GeH₃, with H or OH on the centre", "what_changes": "the number of OH groups on the centre", "about": "These values are gathered from the members' own records, and the series may have further members that aren't given here. A pair of members is compared in the methods that have both. The methods disagree on it if two put it in opposite orders, each by more than any stated margin, and it's otherwise too close to tell if one is within that margin. Signs are counted likewise. A percentage is null where the mean size is within the margin. Agreement between methods doesn't show that they're right.", "quantities": [{"quantity": "the free-energy barrier at 25 °C, in kJ/mol, as the largest rise from the separate reactants, their complex or an intermediate", "methods_and_checks": ["Each cluster is a free molecule, whose name gives the bond that breaks after a dash, or as atoms 1 and 2 of its SMILES, and one step's rate isn't a film's etch rate. The functionals' values are def2-TZVPD single points by PySCF 2.15.1, in SMD water unless another continuum is named, on B3LYP-D4's structures, which a learned potential proposed, and with B3LYP-D4's vibrations. Any CCSD(T) is Psi4 1.11's DLPNO, with MP2's correction to the basis limit and ωB97M-V's solvation. The separate reactants are the cluster alone, and the etchant with its waters, each at 1 mol/L but for water, which is pure. Every method's barrier is along the path whose top is the lowest found by ωB97M-V, though it may start from a minimum beside that path, and every method's highest free energy is on that same path, which needn't be the lowest by the other methods. These calculations missed their check against measurements. ωB97M-V's barriers are 13 kJ/mol (17%) off on average for molecules in water, and order 49 of 53 clearly different pairs rightly, but its differences are about as far off as the measured ones are large. Against films' etch rates it's 27 kJ/mol (30%) off for Si, Ge and their compounds, and 44 (54%) too low for metals' oxides. It orders only 24 of 35 clear pairs of films rightly, and wrongly makes nitride faster than silica in dilute HF, and Ge slower than Si in H₂O₂.", "The products' complex is the lowest oxidised form that was found, which may lie further steps beyond the last saddle."], "members": [{"member": "GeH₂(GeH₃)–GeH₃", "note": "Oxidation in one step.", "ωB97M-V": 103.8, "PBE0-D3(BJ)": 69.9, "r²SCAN-D4": 61.6, "LC-ωPBE-D3(BJ)": 118.2, "ωB97M-V in C-PCM": 130.5}, {"member": "Ge(GeH₃)(OH)₂–GeH₃", "note": "Oxidation in one step.", "ωB97M-V": 84.1, "PBE0-D3(BJ)": 54.3, "r²SCAN-D4": 42.5, "LC-ωPBE-D3(BJ)": 95.2, "ωB97M-V in C-PCM": 82.9}], "agreement": {"margin": 4.0, "all methods": {"on_each_member's_sign": {"agree": 2, "disagree": 0}, "on_each_pair's_order": {"agree": 1, "disagree": 0}}, "PBE0-D3(BJ) against ωB97M-V": {"on_each_member's_sign": {"agree": 2, "disagree": 0}, "on_each_pair's_order": {"agree": 1, "disagree": 0}, "mean_difference": -31.8, "mean_absolute_difference_as_percent_of_the_mean_size": 33.9, "mean_absolute_difference_in_changes_between_members_as_percent_of_their_mean_size": 20.8}, "r²SCAN-D4 against ωB97M-V": {"on_each_member's_sign": {"agree": 2, "disagree": 0}, "on_each_pair's_order": {"agree": 1, "disagree": 0}, "mean_difference": -41.9, "mean_absolute_difference_as_percent_of_the_mean_size": 44.6, "mean_absolute_difference_in_changes_between_members_as_percent_of_their_mean_size": 3.0}, "LC-ωPBE-D3(BJ) against ωB97M-V": {"on_each_member's_sign": {"agree": 2, "disagree": 0}, "on_each_pair's_order": {"agree": 1, "disagree": 0}, "mean_difference": 12.8, "mean_absolute_difference_as_percent_of_the_mean_size": 13.6, "mean_absolute_difference_in_changes_between_members_as_percent_of_their_mean_size": 16.8}, "ωB97M-V in C-PCM against ωB97M-V": {"on_each_member's_sign": {"agree": 2, "disagree": 0}, "on_each_pair's_order": {"agree": 1, "disagree": 0}, "mean_difference": 12.8, "mean_absolute_difference_as_percent_of_the_mean_size": 14.8, "mean_absolute_difference_in_changes_between_members_as_percent_of_their_mean_size": 141.6}}}, {"quantity": "the path's highest free energy above the separate reactants at 25 °C, in kJ/mol", "methods_and_checks": ["Each cluster is a free molecule, whose name gives the bond that breaks after a dash, or as atoms 1 and 2 of its SMILES, and one step's rate isn't a film's etch rate. The functionals' values are def2-TZVPD single points by PySCF 2.15.1, in SMD water unless another continuum is named, on B3LYP-D4's structures, which a learned potential proposed, and with B3LYP-D4's vibrations. Any CCSD(T) is Psi4 1.11's DLPNO, with MP2's correction to the basis limit and ωB97M-V's solvation. The separate reactants are the cluster alone, and the etchant with its waters, each at 1 mol/L but for water, which is pure. Every method's barrier is along the path whose top is the lowest found by ωB97M-V, though it may start from a minimum beside that path, and every method's highest free energy is on that same path, which needn't be the lowest by the other methods. These calculations missed their check against measurements. ωB97M-V's barriers are 13 kJ/mol (17%) off on average for molecules in water, and order 49 of 53 clearly different pairs rightly, but its differences are about as far off as the measured ones are large. Against films' etch rates it's 27 kJ/mol (30%) off for Si, Ge and their compounds, and 44 (54%) too low for metals' oxides. It orders only 24 of 35 clear pairs of films rightly, and wrongly makes nitride faster than silica in dilute HF, and Ge slower than Si in H₂O₂.", "The products' complex is the lowest oxidised form that was found, which may lie further steps beyond the last saddle."], "members": [{"member": "GeH₂(GeH₃)–GeH₃", "ωB97M-V": 103.8, "PBE0-D3(BJ)": 69.9, "r²SCAN-D4": 61.6, "LC-ωPBE-D3(BJ)": 118.2, "ωB97M-V in C-PCM": 130.5}, {"member": "Ge(GeH₃)(OH)₂–GeH₃", "ωB97M-V": 84.1, "PBE0-D3(BJ)": 54.3, "r²SCAN-D4": 42.5, "LC-ωPBE-D3(BJ)": 95.2, "ωB97M-V in C-PCM": 82.9}], "agreement": {"margin": 4.0, "all methods": {"on_each_member's_sign": {"agree": 2, "disagree": 0}, "on_each_pair's_order": {"agree": 1, "disagree": 0}}, "PBE0-D3(BJ) against ωB97M-V": {"on_each_member's_sign": {"agree": 2, "disagree": 0}, "on_each_pair's_order": {"agree": 1, "disagree": 0}, "mean_difference": -31.8, "mean_absolute_difference_as_percent_of_the_mean_size": 33.9, "mean_absolute_difference_in_changes_between_members_as_percent_of_their_mean_size": 20.8}, "r²SCAN-D4 against ωB97M-V": {"on_each_member's_sign": {"agree": 2, "disagree": 0}, "on_each_pair's_order": {"agree": 1, "disagree": 0}, "mean_difference": -41.9, "mean_absolute_difference_as_percent_of_the_mean_size": 44.6, "mean_absolute_difference_in_changes_between_members_as_percent_of_their_mean_size": 3.0}, "LC-ωPBE-D3(BJ) against ωB97M-V": {"on_each_member's_sign": {"agree": 2, "disagree": 0}, "on_each_pair's_order": {"agree": 1, "disagree": 0}, "mean_difference": 12.8, "mean_absolute_difference_as_percent_of_the_mean_size": 13.6, "mean_absolute_difference_in_changes_between_members_as_percent_of_their_mean_size": 16.8}, "ωB97M-V in C-PCM against ωB97M-V": {"on_each_member's_sign": {"agree": 2, "disagree": 0}, "on_each_pair's_order": {"agree": 1, "disagree": 0}, "mean_difference": 12.8, "mean_absolute_difference_as_percent_of_the_mean_size": 14.8, "mean_absolute_difference_in_changes_between_members_as_percent_of_their_mean_size": 141.6}}}, {"quantity": "the free energy of the whole reaction with the neutral reagent, between separate molecules with no explicit water at 25 °C, in kJ/mol", "methods_and_checks": ["Each cluster is a free molecule, whose name gives the bond that breaks after a dash, or as atoms 1 and 2 of its SMILES, and one step's rate isn't a film's etch rate. The functionals' values are def2-TZVPD single points by PySCF 2.15.1, in SMD water unless another continuum is named, on B3LYP-D4's structures, which a learned potential proposed, and with B3LYP-D4's vibrations. Any CCSD(T) is Psi4 1.11's DLPNO, with MP2's correction to the basis limit and ωB97M-V's solvation. The separate reactants are the cluster alone, and the etchant with its waters, each at 1 mol/L but for water, which is pure.", "Against eight measured equilibria, ωB97M-V's net reactions are 28 kJ/mol (109%) too favourable for the four in which HF replaces a borate's OH, and 6 (47%) off on average for the rest."], "members": [{"member": "GeH₂(GeH₃)–GeH₃", "ωB97M-V": -241.0, "PBE0-D3(BJ)": -233.3, "r²SCAN-D4": -236.3, "LC-ωPBE-D3(BJ)": -240.6, "CCSD(T)": -232.7, "ωB97M-V in C-PCM": -228.8}, {"member": "Ge(GeH₃)(OH)₂–GeH₃", "ωB97M-V": -253.8, "PBE0-D3(BJ)": -248.1, "r²SCAN-D4": -254.6, "LC-ωPBE-D3(BJ)": -252.6, "CCSD(T)": -246.2, "ωB97M-V in C-PCM": -246.0}], "agreement": {"margin": 4.0, "all methods": {"on_each_member's_sign": {"agree": 2, "disagree": 0}, "on_each_pair's_order": {"agree": 1, "disagree": 0}}, "PBE0-D3(BJ) against ωB97M-V": {"on_each_member's_sign": {"agree": 2, "disagree": 0}, "on_each_pair's_order": {"agree": 1, "disagree": 0}, "mean_difference": 6.7, "mean_absolute_difference_as_percent_of_the_mean_size": 2.7, "mean_absolute_difference_in_changes_between_members_as_percent_of_their_mean_size": 15.6}, "r²SCAN-D4 against ωB97M-V": {"on_each_member's_sign": {"agree": 2, "disagree": 0}, "on_each_pair's_order": {"agree": 1, "disagree": 0}, "mean_difference": 1.95, "mean_absolute_difference_as_percent_of_the_mean_size": 1.1, "mean_absolute_difference_in_changes_between_members_as_percent_of_their_mean_size": 43.0}, "LC-ωPBE-D3(BJ) against ωB97M-V": {"on_each_member's_sign": {"agree": 2, "disagree": 0}, "on_each_pair's_order": {"agree": 1, "disagree": 0}, "mean_difference": 0.8, "mean_absolute_difference_as_percent_of_the_mean_size": 0.3, "mean_absolute_difference_in_changes_between_members_as_percent_of_their_mean_size": 6.3}, "CCSD(T) against ωB97M-V": {"on_each_member's_sign": {"agree": 2, "disagree": 0}, "on_each_pair's_order": {"agree": 1, "disagree": 0}, "mean_difference": 7.95, "mean_absolute_difference_as_percent_of_the_mean_size": 3.2, "mean_absolute_difference_in_changes_between_members_as_percent_of_their_mean_size": 5.5}, "ωB97M-V in C-PCM against ωB97M-V": {"on_each_member's_sign": {"agree": 2, "disagree": 0}, "on_each_pair's_order": {"agree": 1, "disagree": 0}, "mean_difference": 10.0, "mean_absolute_difference_as_percent_of_the_mean_size": 4.0, "mean_absolute_difference_in_changes_between_members_as_percent_of_their_mean_size": 34.4}}}]}